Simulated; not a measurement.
{"formula": "Sc12MgNi6", "space_group": "Im-3", "property": "plasma frequency and Fermi velocity", "method": {"name": "r²SCAN", "program": "The DFT code and BoltzTraP2 26.3.1", "known_error": "In our tests on 28 metals, its plasma frequencies missed the measured ones by 13% in the median and were mostly too high, most of all in the magnets Fe and FeSn, at 1.7 and 2.6 times the measured."}, "notes": ["BoltzTraP2 interpolated the bands from 211 irreducible k-points. The sums over the Fermi surface are at 300 K, without spin–orbit coupling. The plasma frequency is Drude's, unscreened. All electrons are taken to have one mean free path λ, which isn't calculated. Correlations that make electrons heavier are left out.", "These are the figures of the magnetic order that is given, and can change much with that order."], "caution": "The crystal's structure or ground state is in some doubt; see the notes after the results.", "structure": {"cell": {"a": 9.065}, "sites": [["Sc", "24g", 0, 0.1887, 0.3004], ["Mg", "2a", 0, 0, 0], ["Ni", "12e", 0.1287, 0, 0.5]], "relaxed_in": "r²SCAN", "starting_structure": "a calculated one from the Alexandria database"}, "values": {"plasma_frequency_eV": 1.53, "rms_fermi_velocity_1e5_m_per_s": 1.2, "resistivity_times_mean_free_path_1e-16_ohm_m2": 27.8, "spin_polarisation_of_current_percent": -29}, "ground_state": {"method": "r²SCAN", "program": "dft", "energy_above_hull_meV_per_atom": 50, "magnetic_order": "ferromagnetic", "kind_of_order_is_decided_in_this_method": false}, "notes_on_the_results": {"notes": ["The mean plasma frequency is 0.91 eV for the majority spin and 1.23 eV for the minority spin, which add in squares. In these sums the two spins have 0.43 and 0.80 states per eV and atom, with root-mean-square velocities of 1.20 and 1.20 × 10⁵ m/s. With one relaxation time, the current's spin polarisation is 29%, in favour of the minority spin.", "The remaining notes are on the crystal's structure and ground state.", "The magnetic order is undecided, since the lowest states are too close to rank with confidence. DFT often gives a metal weak moments that the real one lacks, so this one's may not be real."]}, "run_times": {"this_property": ["r²SCAN single point with band energies, 7 runs (19 atoms, 256 k-points, spin-polarised): from 37 s (bands at 37 k-points) to 4.3 min (bands at 320 k-points) on 16 vCPUs, summing to 15 min.", "BoltzTraP2, band interpolation and Boltzmann transport, 4 runs (19 atoms, 25 bands): from 5 s (18 irreducible k-points) to 7 s (211 irreducible k-points) on 4 vCPUs (Intel Xeon), summing to 24 s.", "Together these used 4.1 vCPU-hours."]}}